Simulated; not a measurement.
{"series": "H that takes the H off one passivated site (at H124, a dangling bond on Si, backed by three Si (a centre of the Pb family)) in a stack of SiO₂ on strained Si₀.₇₅Ge₀.₂₅(110), by that H", "what_changes": "that H", "about": "These values are gathered from the members' own records, and the series may have further members that aren't given here. A pair of members is compared in the methods that have both. The methods disagree on it if two put it in opposite orders, each by more than any stated margin, and it's otherwise too close to tell if one is within that margin. Signs are counted likewise. A percentage is null where the mean size is within the margin. Agreement between methods doesn't show that they're right.", "quantities": [{"quantity": "the barrier from the start, in eV", "methods_and_checks": ["Plane-wave PAW DFT, with waves that fade out about a cutoff of 510 eV and end at 561, the one k-point (¼, ¼, ¼) and 0.01 eV of Gaussian smearing. A learned potential proposed each route, and r²SCAN and HSE06 each relaxed its ends and its elastic band, unless a member's note says otherwise. The other hybrids are single points on HSE06's path, and the other functionals on r²SCAN's. Each member has its own lowest route, so the partner atoms can differ, as well as what the series changes. A route has a start and an end. Each is this route's own local minimum, with the reactants or the products side by side, and their lowest form can lie well under it. A site alone was relaxed once from the clean stack's structure, with no search for lower forms. Against 10 measured activation energies of H₂'s reaction with dangling bonds and of the H's loss, with zero-point terms, HSE06 was 0.35 eV off on average (16% of their size). That missed our marks, but beat predicting no change between like cases. The others' mean misses were: HISS 0.36 eV (17%), r²SCAN 0.39 eV (18%). At the Si and Ge of a channel, its barriers counted from H₂ in the gas were on average 0.33 eV too low (21%), and its energies to free an H atom 0.48 eV too high (18%). Some of the measured barriers count from H₂ dissolved in the oxide, which could move that first error by 0.1 eV (6%) either way. Those are all in Si, SiGe, SiC or SiO₂, and no other material's, passivant's or step's energy was checked."], "members": [{"member": "H in a bond of the channel, with the charge +1", "note": "The step is Si–H + H in a bond of the channel → bare Si + H₂, in a cell of charge +1. In HSE06 and r²SCAN the end's H₂ is stretched, so it is bound to the site and not free. In HSE06 the program warned that an end may lie above its minimum, which would make the barrier from it too low. The two paths differ in whether Si8–H233 changes, so some of the functionals' spread may come from that.", "HSE06": 0.88, "HISS": 1.02, "r²SCAN": 0.87}, {"member": "H in a bond of the channel, with the charge −1", "note": "The step is Si–H + H in a bond of the channel → bare Si + H₂, in a cell of charge −1. In HSE06 and r²SCAN H233 starts on Si7 alone, and not midway in a bond. In HSE06 the top still has the end's bonds unstretched. They change between other images, where a top of their own wasn't climbed, and could be higher.", "HSE06": 1.01, "HISS": 1.04, "r²SCAN": 0.89}, {"member": "a proton on an anion", "note": "The step is Si–H + H on an anion → bare Si + H₂, in a cell of charge +1. In HSE06 and r²SCAN the end's H₂ is stretched, so it is bound to the site and not free. In HSE06 the program warned that an end may lie above its minimum, which would make the barrier from it too low.", "HSE06": 0.53, "HISS": 0.63, "r²SCAN": 0.45}], "agreement": {"margin": 0.05, "all methods": {"on_each_member's_sign": {"agree": 3, "disagree": 0}, "on_each_pair's_order": {"agree": 2, "disagree": 0, "too_close_to_tell": 1}}, "HISS against HSE06": {"on_each_member's_sign": {"agree": 3, "disagree": 0}, "on_each_pair's_order": {"agree": 2, "disagree": 0, "too_close_to_tell": 1}, "mean_difference": 0.09, "mean_absolute_difference_as_percent_of_the_mean_size": 11.2, "mean_absolute_difference_in_changes_between_members_as_percent_of_their_mean_size": 22.9}, "r²SCAN against HSE06": {"on_each_member's_sign": {"agree": 3, "disagree": 0}, "on_each_pair's_order": {"agree": 2, "disagree": 0, "too_close_to_tell": 1}, "mean_difference": -0.07, "mean_absolute_difference_as_percent_of_the_mean_size": 8.7, "mean_absolute_difference_in_changes_between_members_as_percent_of_their_mean_size": 22.9}}}, {"quantity": "the reverse barrier, in eV", "methods_and_checks": ["Plane-wave PAW DFT, with waves that fade out about a cutoff of 510 eV and end at 561, the one k-point (¼, ¼, ¼) and 0.01 eV of Gaussian smearing. A learned potential proposed each route, and r²SCAN and HSE06 each relaxed its ends and its elastic band, unless a member's note says otherwise. The other hybrids are single points on HSE06's path, and the other functionals on r²SCAN's. Each member has its own lowest route, so the partner atoms can differ, as well as what the series changes. A route has a start and an end. Each is this route's own local minimum, with the reactants or the products side by side, and their lowest form can lie well under it. A site alone was relaxed once from the clean stack's structure, with no search for lower forms. Against 10 measured activation energies of H₂'s reaction with dangling bonds and of the H's loss, with zero-point terms, HSE06 was 0.35 eV off on average (16% of their size). That missed our marks, but beat predicting no change between like cases. The others' mean misses were: HISS 0.36 eV (17%), r²SCAN 0.39 eV (18%). At the Si and Ge of a channel, its barriers counted from H₂ in the gas were on average 0.33 eV too low (21%), and its energies to free an H atom 0.48 eV too high (18%). Some of the measured barriers count from H₂ dissolved in the oxide, which could move that first error by 0.1 eV (6%) either way. Those are all in Si, SiGe, SiC or SiO₂, and no other material's, passivant's or step's energy was checked."], "members": [{"member": "H in a bond of the channel, with the charge +1", "note": "The step is Si–H + H in a bond of the channel → bare Si + H₂, in a cell of charge +1. In HSE06 and r²SCAN the end's H₂ is stretched, so it is bound to the site and not free. In HSE06 the program warned that an end may lie above its minimum, which would make the barrier from it too low. The two paths differ in whether Si8–H233 changes, so some of the functionals' spread may come from that.", "HSE06": 0.68, "HISS": 0.75, "r²SCAN": 0.63}, {"member": "H in a bond of the channel, with the charge −1", "note": "The step is Si–H + H in a bond of the channel → bare Si + H₂, in a cell of charge −1. In HSE06 and r²SCAN H233 starts on Si7 alone, and not midway in a bond. In HSE06 the top still has the end's bonds unstretched. They change between other images, where a top of their own wasn't climbed, and could be higher.", "HSE06": 1.15, "HISS": 1.23, "r²SCAN": 1.08}, {"member": "a proton on an anion", "note": "The step is Si–H + H on an anion → bare Si + H₂, in a cell of charge +1. In HSE06 and r²SCAN the end's H₂ is stretched, so it is bound to the site and not free. In HSE06 the program warned that an end may lie above its minimum, which would make the barrier from it too low.", "HSE06": 0.11, "HISS": 0.15, "r²SCAN": 0.12}], "agreement": {"margin": 0.05, "all methods": {"on_each_member's_sign": {"agree": 3, "disagree": 0}, "on_each_pair's_order": {"agree": 3, "disagree": 0}}, "HISS against HSE06": {"on_each_member's_sign": {"agree": 3, "disagree": 0}, "on_each_pair's_order": {"agree": 3, "disagree": 0}, "mean_difference": 0.0633, "mean_absolute_difference_as_percent_of_the_mean_size": 9.8, "mean_absolute_difference_in_changes_between_members_as_percent_of_their_mean_size": 3.8}, "r²SCAN against HSE06": {"on_each_member's_sign": {"agree": 3, "disagree": 0}, "on_each_pair's_order": {"agree": 3, "disagree": 0}, "mean_difference": -0.0367, "mean_absolute_difference_as_percent_of_the_mean_size": 6.7, "mean_absolute_difference_in_changes_between_members_as_percent_of_their_mean_size": 7.7}}}, {"quantity": "the reaction energy, in eV", "methods_and_checks": ["Plane-wave PAW DFT, with waves that fade out about a cutoff of 510 eV and end at 561, the one k-point (¼, ¼, ¼) and 0.01 eV of Gaussian smearing. A learned potential proposed each route, and r²SCAN and HSE06 each relaxed its ends and its elastic band, unless a member's note says otherwise. The other hybrids are single points on HSE06's path, and the other functionals on r²SCAN's. Each member has its own lowest route, so the partner atoms can differ, as well as what the series changes. A route has a start and an end. Each is this route's own local minimum, with the reactants or the products side by side, and their lowest form can lie well under it. A site alone was relaxed once from the clean stack's structure, with no search for lower forms. Against 10 measured activation energies of H₂'s reaction with dangling bonds and of the H's loss, with zero-point terms, HSE06 was 0.35 eV off on average (16% of their size). That missed our marks, but beat predicting no change between like cases. The others' mean misses were: HISS 0.36 eV (17%), r²SCAN 0.39 eV (18%). At the Si and Ge of a channel, its barriers counted from H₂ in the gas were on average 0.33 eV too low (21%), and its energies to free an H atom 0.48 eV too high (18%). Some of the measured barriers count from H₂ dissolved in the oxide, which could move that first error by 0.1 eV (6%) either way. Those are all in Si, SiGe, SiC or SiO₂, and no other material's, passivant's or step's energy was checked."], "members": [{"member": "H in a bond of the channel, with the charge +1", "note": "The step is Si–H + H in a bond of the channel → bare Si + H₂, in a cell of charge +1. In HSE06 and r²SCAN the end's H₂ is stretched, so it is bound to the site and not free. In HSE06 the program warned that an end may lie above its minimum, which would make the barrier from it too low. The two paths differ in whether Si8–H233 changes, so some of the functionals' spread may come from that.", "HSE06": 0.2, "HISS": 0.27, "r²SCAN": 0.25}, {"member": "H in a bond of the channel, with the charge −1", "note": "The step is Si–H + H in a bond of the channel → bare Si + H₂, in a cell of charge −1. In HSE06 and r²SCAN H233 starts on Si7 alone, and not midway in a bond. In HSE06 the top still has the end's bonds unstretched. They change between other images, where a top of their own wasn't climbed, and could be higher.", "HSE06": -0.14, "HISS": -0.19, "r²SCAN": -0.19}, {"member": "a proton on an anion", "note": "The step is Si–H + H on an anion → bare Si + H₂, in a cell of charge +1. In HSE06 and r²SCAN the end's H₂ is stretched, so it is bound to the site and not free. In HSE06 the program warned that an end may lie above its minimum, which would make the barrier from it too low.", "HSE06": 0.41, "HISS": 0.47, "r²SCAN": 0.33}], "agreement": {"margin": 0.05, "all methods": {"on_each_member's_sign": {"agree": 3, "disagree": 0}, "on_each_pair's_order": {"agree": 3, "disagree": 0}}, "HISS against HSE06": {"on_each_member's_sign": {"agree": 3, "disagree": 0}, "on_each_pair's_order": {"agree": 3, "disagree": 0}, "mean_difference": 0.0267, "mean_absolute_difference_as_percent_of_the_mean_size": 24.0, "mean_absolute_difference_in_changes_between_members_as_percent_of_their_mean_size": 21.8}, "r²SCAN against HSE06": {"on_each_member's_sign": {"agree": 3, "disagree": 0}, "on_each_pair's_order": {"agree": 3, "disagree": 0}, "mean_difference": -0.0267, "mean_absolute_difference_as_percent_of_the_mean_size": 24.0, "mean_absolute_difference_in_changes_between_members_as_percent_of_their_mean_size": 23.6}}}]}